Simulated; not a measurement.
{"series": "Permittivity and gap: rock-salt MgO with n times 1 Be for Mg, with its cations in a quasi-random order, as a (111) film clamped to the lattice of TiN", "what_changes": "the share", "about": "These values are gathered from the members' own records, and the series may have further members that aren't given here. A pair of members is compared in the methods that have both. The methods disagree on it if two put it in opposite orders, each by more than any stated margin, and it's otherwise too close to tell if one is within that margin. Signs are counted likewise. A percentage is null where the mean size is within the margin. Agreement between methods doesn't show that they're right.", "quantities": [{"quantity": "1000 over the static permittivity normal to the film", "methods_and_checks": [{"for": ["n = 0"], "about": "DFT in VASP at 0 K, in small ordered cells, from structures that the learned potential PET-MAD proposed. Each functional has its own relaxations. Of the checks against measurements that bear on such cells, r²SCAN+rVV10 passed 2 and missed 1, as the members' records say. Measured films of about Mg₁₃Be₃O₁₆ have a permittivity of 18 (Lee and others), nearly twice MgO's, which this method misses: r²SCAN+rVV10 gives about 9.6, against MgO's 9.5."}, {"for": ["n = 1 in 16 formula units, Mg₁₅BeO₁₆", "n = 2 in 16 formula units, Mg₁₄Be₂O₁₆", "n = 4 in 16 formula units, Mg₁₂Be₄O₁₆"], "about": "DFT in VASP at 0 K, in small ordered cells, from structures that the learned potential PET-MAD proposed. Each functional has its own relaxations. Of the checks against measurements that bear on such cells, r²SCAN+rVV10 passed 2 and missed 2, as the members' records say. It missed the check of changes with doping and alloying. A doped cell is one arrangement in one shape of cell, either of which can decide the sign of a change. Measured films of about Mg₁₃Be₃O₁₆ have a permittivity of 18 (Lee and others), nearly twice MgO's, which this method misses: r²SCAN+rVV10 gives about 9.6, against MgO's 9.5."}], "members": [{"member": "n = 0", "note": "Its own record lists a doubt.", "r²SCAN+rVV10": 101.6, "PBEsol": 99.7, "LDA": 104.8}, {"member": "n = 1 in 16 formula units, Mg₁₅BeO₁₆", "note": "By formal charges, its ions' shifts give a polarisation in µC/cm² of 12.2 in r²SCAN+rVV10, 11.2 in PBEsol and 11.1 in the LDA.", "r²SCAN+rVV10": 99.8, "PBEsol": 96.5, "LDA": 100.9}, {"member": "n = 2 in 16 formula units, Mg₁₄Be₂O₁₆", "note": "By formal charges, its ions' shifts give a polarisation in µC/cm² of 20.6 in r²SCAN+rVV10, 19.5 in PBEsol and 19.5 in the LDA.", "r²SCAN+rVV10": 101.1, "PBEsol": 98.1, "LDA": 102.4}, {"member": "n = 4 in 16 formula units, Mg₁₂Be₄O₁₆", "note": "As the cell repeats, its added Be atoms form endless rows of sites under 4 Å apart. By formal charges, its ions' shifts give a polarisation in µC/cm² of 53.7 in r²SCAN+rVV10, 51.6 in PBEsol and 51.7 in the LDA. Since the film keeps the shear of its dopants' order, lengths in its plane differ by up to 2.3% in r²SCAN+rVV10 from those of an unsheared film on that electrode, whose permittivity could differ by tens of percent. Its own record lists a doubt.", "r²SCAN+rVV10": 105.2, "PBEsol": 102.6, "LDA": 106.8}], "agreement": {"margin": 0.8, "all methods": {"on_each_member's_sign": {"agree": 4, "disagree": 0}, "on_each_pair's_order": {"agree": 5, "disagree": 0, "too_close_to_tell": 1}}, "PBEsol against r²SCAN+rVV10": {"on_each_member's_sign": {"agree": 4, "disagree": 0}, "on_each_pair's_order": {"agree": 5, "disagree": 0, "too_close_to_tell": 1}, "mean_difference": -2.7, "mean_absolute_difference_as_percent_of_the_mean_size": 2.6, "mean_absolute_difference_in_changes_between_members_as_percent_of_their_mean_size": 27.5}, "LDA against r²SCAN+rVV10": {"on_each_member's_sign": {"agree": 4, "disagree": 0}, "on_each_pair's_order": {"agree": 5, "disagree": 0, "too_close_to_tell": 1}, "mean_difference": 1.8, "mean_absolute_difference_as_percent_of_the_mean_size": 1.8, "mean_absolute_difference_in_changes_between_members_as_percent_of_their_mean_size": 39.5}}}, {"quantity": "1000 over the mean static permittivity", "methods_and_checks": [{"for": ["n = 0"], "about": "DFT in VASP at 0 K, in small ordered cells, from structures that the learned potential PET-MAD proposed. Each functional has its own relaxations. Of the checks against measurements that bear on such cells, r²SCAN+rVV10 passed 2 and missed 1, as the members' records say. Measured films of about Mg₁₃Be₃O₁₆ have a permittivity of 18 (Lee and others), nearly twice MgO's, which this method misses: r²SCAN+rVV10 gives about 9.6, against MgO's 9.5."}, {"for": ["n = 1 in 16 formula units, Mg₁₅BeO₁₆", "n = 2 in 16 formula units, Mg₁₄Be₂O₁₆", "n = 4 in 16 formula units, Mg₁₂Be₄O₁₆"], "about": "DFT in VASP at 0 K, in small ordered cells, from structures that the learned potential PET-MAD proposed. Each functional has its own relaxations. Of the checks against measurements that bear on such cells, r²SCAN+rVV10 passed 2 and missed 2, as the members' records say. It missed the check of changes with doping and alloying. A doped cell is one arrangement in one shape of cell, either of which can decide the sign of a change. Measured films of about Mg₁₃Be₃O₁₆ have a permittivity of 18 (Lee and others), nearly twice MgO's, which this method misses: r²SCAN+rVV10 gives about 9.6, against MgO's 9.5."}], "members": [{"member": "n = 0", "note": "Its own record lists a doubt.", "r²SCAN+rVV10": 101.3, "PBEsol": 99.8, "LDA": 104.8}, {"member": "n = 1 in 16 formula units, Mg₁₅BeO₁₆", "note": "By formal charges, its ions' shifts give a polarisation in µC/cm² of 12.2 in r²SCAN+rVV10, 11.2 in PBEsol and 11.1 in the LDA.", "r²SCAN+rVV10": 98.5, "PBEsol": 95.1, "LDA": 99.3}, {"member": "n = 2 in 16 formula units, Mg₁₄Be₂O₁₆", "note": "By formal charges, its ions' shifts give a polarisation in µC/cm² of 20.6 in r²SCAN+rVV10, 19.5 in PBEsol and 19.5 in the LDA.", "r²SCAN+rVV10": 99.1, "PBEsol": 95.9, "LDA": 100.0}, {"member": "n = 4 in 16 formula units, Mg₁₂Be₄O₁₆", "note": "As the cell repeats, its added Be atoms form endless rows of sites under 4 Å apart. By formal charges, its ions' shifts give a polarisation in µC/cm² of 53.7 in r²SCAN+rVV10, 51.6 in PBEsol and 51.7 in the LDA. Since the film keeps the shear of its dopants' order, lengths in its plane differ by up to 2.3% in r²SCAN+rVV10 from those of an unsheared film on that electrode, whose permittivity could differ by tens of percent. Its own record lists a doubt.", "r²SCAN+rVV10": 99.7, "PBEsol": 96.4, "LDA": 100.0}], "agreement": {"margin": 0.8, "all methods": {"on_each_member's_sign": {"agree": 4, "disagree": 0}, "on_each_pair's_order": {"agree": 3, "disagree": 0, "too_close_to_tell": 3}}, "PBEsol against r²SCAN+rVV10": {"on_each_member's_sign": {"agree": 4, "disagree": 0}, "on_each_pair's_order": {"agree": 4, "disagree": 0, "too_close_to_tell": 2}, "mean_difference": -2.85, "mean_absolute_difference_as_percent_of_the_mean_size": 2.9, "mean_absolute_difference_in_changes_between_members_as_percent_of_their_mean_size": 64.4}, "LDA against r²SCAN+rVV10": {"on_each_member's_sign": {"agree": 4, "disagree": 0}, "on_each_pair's_order": {"agree": 3, "disagree": 0, "too_close_to_tell": 3}, "mean_difference": 1.38, "mean_absolute_difference_as_percent_of_the_mean_size": 1.4, "mean_absolute_difference_in_changes_between_members_as_percent_of_their_mean_size": 107.8}}}, {"quantity": "the permittivity between fields of ±1 MV/cm normal to the film", "methods_and_checks": [{"for": ["n = 0"], "about": "DFT in VASP at 0 K, in small ordered cells, from structures that the learned potential PET-MAD proposed. Each functional has its own relaxations. For such cells it has no check against measurements."}, {"for": ["n = 1 in 16 formula units, Mg₁₅BeO₁₆", "n = 2 in 16 formula units, Mg₁₄Be₂O₁₆", "n = 4 in 16 formula units, Mg₁₂Be₄O₁₆"], "about": "DFT in VASP at 0 K, in small ordered cells, from structures that the learned potential PET-MAD proposed. Each functional has its own relaxations. For such cells it has no check against measurements. A doped cell is one arrangement in one shape of cell, either of which can decide the sign of a change."}], "members": [{"member": "n = 0", "note": "Its own record lists a doubt.", "r²SCAN+rVV10": 9.78, "PBEsol": 10.0, "LDA": 9.5}, {"member": "n = 1 in 16 formula units, Mg₁₅BeO₁₆", "r²SCAN+rVV10": 10.0, "PBEsol": 10.4, "LDA": 9.92}, {"member": "n = 2 in 16 formula units, Mg₁₄Be₂O₁₆", "r²SCAN+rVV10": 9.89, "PBEsol": 10.2, "LDA": 9.77}, {"member": "n = 4 in 16 formula units, Mg₁₂Be₄O₁₆", "note": "As the cell repeats, its added Be atoms form endless rows of sites under 4 Å apart. Since the film keeps the shear of its dopants' order, lengths in its plane differ by up to 2.3% in r²SCAN+rVV10 from those of an unsheared film on that electrode, whose permittivity could differ by tens of percent. Its own record lists a doubt.", "r²SCAN+rVV10": 9.51, "PBEsol": 9.75, "LDA": 9.36}], "agreement": {"margin": 0.3, "all methods": {"on_each_member's_sign": {"agree": 4, "disagree": 0}, "on_each_pair's_order": {"agree": 2, "disagree": 0, "too_close_to_tell": 4}}, "PBEsol against r²SCAN+rVV10": {"on_each_member's_sign": {"agree": 4, "disagree": 0}, "on_each_pair's_order": {"agree": 2, "disagree": 0, "too_close_to_tell": 4}, "mean_difference": 0.292, "mean_absolute_difference_as_percent_of_the_mean_size": 3.0, "mean_absolute_difference_in_changes_between_members_as_percent_of_their_mean_size": null}, "LDA against r²SCAN+rVV10": {"on_each_member's_sign": {"agree": 4, "disagree": 0}, "on_each_pair's_order": {"agree": 2, "disagree": 0, "too_close_to_tell": 4}, "mean_difference": -0.158, "mean_absolute_difference_as_percent_of_the_mean_size": 1.6, "mean_absolute_difference_in_changes_between_members_as_percent_of_their_mean_size": null}}}, {"quantity": "the gap, in eV", "methods_and_checks": [{"for": ["n = 0"], "about": "DFT in VASP at 0 K, in small ordered cells, from structures that the learned potential PET-MAD proposed. Each functional has its own relaxations, but for the hybrids and any G₀W₀, which are on the r²SCAN+rVV10 structures. Of the checks against measurements that bear on such cells, HSE06 passed 1 and missed none, as the members' records say."}, {"for": ["n = 1 in 16 formula units, Mg₁₅BeO₁₆", "n = 2 in 16 formula units, Mg₁₄Be₂O₁₆", "n = 4 in 16 formula units, Mg₁₂Be₄O₁₆"], "about": "DFT in VASP at 0 K, in small ordered cells, from structures that the learned potential PET-MAD proposed. Each functional has its own relaxations, but for the hybrids and any G₀W₀, which are on the r²SCAN+rVV10 structures. Of the checks against measurements that bear on such cells, HSE06 passed 1 and missed none, as the members' records say. A doped cell is one arrangement in one shape of cell, either of which can decide the sign of a change."}], "members": [{"member": "n = 0", "note": "Its own record lists a doubt.", "r²SCAN+rVV10": 5.54, "PBEsol": 4.67, "LDA": 4.98, "HSE06": 6.45, "dielectric-dependent hybrid": 7.86}, {"member": "n = 1 in 16 formula units, Mg₁₅BeO₁₆", "r²SCAN+rVV10": 5.33, "PBEsol": 4.5, "LDA": 4.79, "HSE06": 6.25, "dielectric-dependent hybrid": 7.64}, {"member": "n = 2 in 16 formula units, Mg₁₄Be₂O₁₆", "r²SCAN+rVV10": 5.26, "PBEsol": 4.41, "LDA": 4.7, "HSE06": 6.2, "dielectric-dependent hybrid": 7.58}, {"member": "n = 4 in 16 formula units, Mg₁₂Be₄O₁₆", "note": "As the cell repeats, its added Be atoms form endless rows of sites under 4 Å apart. Since the film keeps the shear of its dopants' order, lengths in its plane differ by up to 2.3% in r²SCAN+rVV10 from those of an unsheared film on that electrode, whose permittivity could differ by tens of percent. Its own record lists a doubt.", "r²SCAN+rVV10": 5.28, "PBEsol": 4.43, "LDA": 4.7, "HSE06": 6.25, "dielectric-dependent hybrid": 7.64}], "agreement": {"margin": 0.02, "all methods": {"on_each_member's_sign": {"agree": 4, "disagree": 0}, "on_each_pair's_order": {"agree": 4, "disagree": 0, "too_close_to_tell": 2}}, "PBEsol against r²SCAN+rVV10": {"on_each_member's_sign": {"agree": 4, "disagree": 0}, "on_each_pair's_order": {"agree": 5, "disagree": 0, "too_close_to_tell": 1}, "mean_difference": -0.85, "mean_absolute_difference_as_percent_of_the_mean_size": 15.9, "mean_absolute_difference_in_changes_between_members_as_percent_of_their_mean_size": 13.5}, "LDA against r²SCAN+rVV10": {"on_each_member's_sign": {"agree": 4, "disagree": 0}, "on_each_pair's_order": {"agree": 5, "disagree": 0, "too_close_to_tell": 1}, "mean_difference": -0.56, "mean_absolute_difference_as_percent_of_the_mean_size": 10.5, "mean_absolute_difference_in_changes_between_members_as_percent_of_their_mean_size": 13.5}, "HSE06 against r²SCAN+rVV10": {"on_each_member's_sign": {"agree": 4, "disagree": 0}, "on_each_pair's_order": {"agree": 4, "disagree": 0, "too_close_to_tell": 2}, "mean_difference": 0.935, "mean_absolute_difference_as_percent_of_the_mean_size": 17.5, "mean_absolute_difference_in_changes_between_members_as_percent_of_their_mean_size": 22.5}, "dielectric-dependent hybrid against r²SCAN+rVV10": {"on_each_member's_sign": {"agree": 4, "disagree": 0}, "on_each_pair's_order": {"agree": 4, "disagree": 0, "too_close_to_tell": 2}, "mean_difference": 2.33, "mean_absolute_difference_as_percent_of_the_mean_size": 43.5, "mean_absolute_difference_in_changes_between_members_as_percent_of_their_mean_size": 16.9}}}]}